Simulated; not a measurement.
{"formula": "Al5As2PSe3", "space_group": "Pmm2", "property": "relaxed structure and formation energy", "method": {"name": "r²SCAN", "program": "dft", "known_error": "On compounds other than oxides and halides in our tests, it missed measured formation enthalpies by 0.06 eV per atom and volumes by 1.6% on average. Its competing phases and elements may have used any of our builds. Put on one zero, their energies agreed within 0.13 meV per atom in nine of ten, but about one magnetic run in fifty ended in another state."}, "notes": ["A learned potential took the relaxation's first steps, and DFT finished it. No distortion of lower symmetry was looked for, except any that an order of spins or orbitals brings, so the crystal may be unstable against one.", "The hull is built from a list of measured and predicted phases of these elements, in the same method. Most of those were relaxed by a learned potential and then loosely by DFT, which in a few left the potential's cell as it was.", "A label such as Al1 counts that element's sites, in the structure's order.", "Our list of phases has no other structure of this formula, so none was compared.", "The gap in r²SCAN is typically 20 to 30% too narrow, by our tests."], "structure": {"cell": {"a": 3.923, "b": 11.793, "c": 5.609}, "sites": [["Al", "1a", 0, 0, 0], ["Al", "2g", 0, 0.3412, 0.0043], ["Al", "2h", 0.5, 0.1637, 0.5115], ["As", "2g", 0, 0.1695, 0.2539], ["P", "1c", 0.5, 0, 0.7572], ["Se", "1b", 0, 0.5, 0.2478], ["Se", "2h", 0.5, 0.3379, 0.7401]], "relaxed_in": "r²SCAN", "before_relaxation": {"source": "a calculated one, made by putting other elements into a structure from the Materials Project or the Crystallography Open Database and relaxing it with the learned potential PET-OMat", "space_group": "Pmm2", "cell": {"a": 3.962, "b": 11.882, "c": 5.658}, "sites": [["Al", "1a", 0, 0, 0], ["Al", "2g", 0, 0.3409, 0.0045], ["Al", "2h", 0.5, 0.1626, 0.5135], ["As", "2g", 0, 0.1694, 0.2557], ["P", "1c", 0.5, 0, 0.7593], ["Se", "1b", 0, 0.5, 0.2481], ["Se", "2h", 0.5, 0.3379, 0.7405]]}}, "values": {"formation_energy_eV_per_atom": -0.815, "energy_above_hull_meV_per_atom": 6, "cohesive_energy_eV_per_atom": 3.97, "band_gap_eV": 1.52, "gap_is_direct": false, "least_direct_gap_eV": 1.54, "density_g_per_cm3": 3.54, "volume_Å3_per_atom": 23.59, "magnetic_order": "none", "dimensions_of_bonding": 3, "is_polar": true, "nearest_neighbours_Å": {"Al–Se": 2.32, "Al–P": 2.37, "Al–As": 2.44}, "neighbours": {"Al1": "2 P at 2.39 Å and 2 As at 2.45 Å [AlP₂As₂ tetrahedron]", "Al2": "3 Se (1 at 2.32 and 2 at 2.46 Å) and 1 As at 2.46 Å [AlSe₃As tetrahedron]", "Al3": "1 P at 2.37 Å, 1 Se at 2.42 Å and 2 As at 2.44 Å [AlPSeAs₂ tetrahedron]", "As": "4 Al (2 at 2.44, 1 at 2.45 and 1 at 2.46 Å)", "P": "4 Al (2 at 2.37 and 2 at 2.39 Å)", "Se1": "2 Al at 2.32 Å (108° apart)", "Se2": "3 Al (1 at 2.42 and 2 at 2.46 Å)"}, "shortest_distances_of_other_pairs_Å": {"Al–Al": 3.75}, "lowest_mixture_of_other_formulas": [{"formula": "Al2Se3", "space_group": "Cc", "share_of_atoms": 0.455, "formation_energy_eV_per_atom": -1.006, "structure_is_from": "the Materials Project"}, {"formula": "AlAs", "space_group": "F-43m", "share_of_atoms": 0.364, "formation_energy_eV_per_atom": -0.626, "structure_is_from": "the Materials Project"}, {"formula": "AlP", "space_group": "F-43m", "share_of_atoms": 0.182, "formation_energy_eV_per_atom": -0.746, "structure_is_from": "the Materials Project"}], "energy_above_that_mixture_meV_per_atom": 6}, "notes_on_the_results": {"notes": ["Through its 2 As and 2 P, Al1 shares corners with 12 Al (Al–P/As–Al 109 to 110°). Through its 1 As and 3 Se, Al2 shares corners with 8 Al (Al–Se/As–Al 106 to 111°). Through its 2 As, 1 P and 1 Se, Al3 shares corners with 11 Al (Al–P/As/Se–Al 107 to 111°).", "The formation energy is relative to fcc Al, black As (not its usual form), black P (measured enthalpies usually start from red P or else from white P, which lies higher) and trigonal Se.", "No moments survive from a start with parallel spins.", "The band gap is indirect, from Γ to the zone-boundary point k = (0.5, 0.5, 0). The least direct gap lies at Γ. Here k is in the reciprocal axes of the conventional cell."]}, "run_times": {"relaxation_and_ground_state": ["The learned potential PET-MAD, first guess at the structure, which DFT may not use (11 atoms): 12 s on 4 vCPUs (Intel Xeon).", "r²SCAN single point, 2 runs (11 atoms): 17 s (32 k-points, spin-polarised) and 20 s (140 k-points) on 4 vCPUs (AMD EPYC).", "r²SCAN relaxation (11 atoms, 32 k-points, 4 steps): 17 s on 4 vCPUs (AMD EPYC).", "r²SCAN single point with band energies (11 atoms, 32 k-points, bands at 80 k-points): 11 s on 16 vCPUs (AMD EPYC).", "r²SCAN single point with band energies, 3 runs (11 atoms, 32 k-points): from 14 s (bands at 10 k-points) to 18 s (bands at 23 k-points) on 4 vCPUs (AMD EPYC), summing to 50 s.", "Together these used 11 vCPU-minutes."]}}